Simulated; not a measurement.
{"formula": "RbSrRhO3", "space_group": "C2/m", "property": "magnetic ground state among collinear orders", "method": {"name": "r²SCAN", "program": "dft", "known_error": "On oxides and halides that come out as metals without a U in our tests, it told rightly whether a magnet has a net moment or is an antiferromagnet in 25 of 44, and gave moments to 32 of 38 that have no magnetic order. Its competing phases and elements may have used any of our builds. Put on one zero, their energies agreed within 0.13 meV per atom in nine of ten, but about one magnetic run in fifty ended in another state."}, "notes": ["The moments are spins alone, and a site's is that within a sphere whose radius is about 0.4 of its atom's shortest bond. That holds only a third to three quarters of a 4d or 5d ion's spin.", "A label such as O1 counts that element's sites, in the structure's order.", "Without a U, r²SCAN can turn an insulating oxide or halide with moments into a metal.", "r²SCAN can give a metal moments that are too large, or that the real one lacks, and can choose the wrong order."], "caution": "Some of these results are doubtful; see the notes after them.", "values": {"magnetic_order": "antiferromagnetic", "kind_of_order_is_decided_in_this_method": true, "net_moment_μB_per_formula_unit": 0.0, "site_moments_μB": {"Rh": [0.99, -0.99], "O1": [0.22, -0.22], "O2": [0.2, -0.2], "O3": [0.24, -0.24]}, "list_of_orders": [{"order": "spins opposed in all of the Rh–Rh pairs at 3.50 Å, none at 3.96 Å, none at 4.46 Å and all at 6.84 Å", "energy_meV_per_magnetic_atom": -11.7}, {"order": "the ground state's order (spins opposed in all of the Rh–Rh pairs at 3.50 Å, none at 3.96 Å, all at 4.46 Å and none at 6.84 Å)", "energy_meV_per_magnetic_atom": -8.4}, {"order": "spins opposed in all of the Rh–Rh pairs at 3.50 Å, none at 3.96 Å, all at 4.46 Å and all at 6.84 Å", "energy_meV_per_magnetic_atom": -6.9}, {"order": "spins opposed in all of the Rh–Rh pairs at 3.50 Å, none at 3.96 Å, none at 4.46 Å and none at 6.84 Å", "energy_meV_per_magnetic_atom": -4.8}, {"order": "parallel spins", "energy_meV_per_magnetic_atom": 0}, {"order": "spins opposed in all of the Rh–Rh pairs at 3.50 Å, all at 3.96 Å, none at 4.46 Å and half at 6.84 Å", "energy_meV_per_magnetic_atom": 69}]}, "structure": {"cell": {"a": 13.497, "b": 3.95, "c": 7.929, "beta": 105.65}, "sites": [["Rb", "4i", 0.1433, 0, 0.0648], ["Sr", "4i", 0.1521, 0, 0.5763], ["Rh", "4i", 0.4946, 0, 0.7157], ["O", "4i", 0.0053, 0, 0.2923], ["O", "4i", 0.3451, 0, 0.6352], ["O", "4i", 0.3582, 0, 0.2209]], "relaxed_in": "r²SCAN", "starting_structure": "a calculated one from the Alexandria database"}, "ground_state": {"method": "r²SCAN", "program": "dft", "energy_above_hull_meV_per_atom": 21}, "notes_on_the_results": {"notes": ["By their coarse meshes of k-points, the list's energies can be several meV off.", "Spins are opposed in all of the Rh–Rh pairs at 3.46 Å and in none at 3.95 Å. The spins form alternating (1 0 −1) layers, 3.8 Å apart. The pairs that O bridges at over 140° are Rh–O–Rh at 3.95 Å (176°), all parallel.", "This is the lowest state found from 13 collinear starts. The list's distances and energies, per Rh, are from rougher runs with fewer k-points, on the structure relaxed from parallel spins. With the two compared states relaxed and with the full k-points, this state lies 14.2 meV per Rh below parallel spins. The order that is lowest in the list ends 1.6 meV per Rh above this one. The list leaves out further states, from −0.9 up.", "The ground state leaves out spin–orbit coupling, which is strong on Rh, and can change or remove the moments, and with them the order and any gap."]}}